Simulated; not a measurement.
{"formula": "GdFeO3", "space_group": "Pnma", "property": "the electronic and static permittivities, Born charges and optical vibrations at Γ", "method": {"name": "the dielectric response, starting from the crystal as relaxed in r²SCAN+D3", "program": "our DFT code", "run_in": "PBEsol+U", "as_run": ["Perturbation theory here doesn't take r²SCAN+D3 with spin, so the crystal was relaxed again in PBEsol+U, with a U of 3.5 eV on Fe. Its cell is then 0.1% larger, and its gap on the k-mesh is 2.03 eV."], "in_general": "Perturbation theory gives the electronic permittivity and Born charges, without dispersion corrections. Where it can't take the ground state's functional, the crystal is relaxed in another. Harmonic vibrations give the ions' part. Against measurements, r²SCAN's electronic permittivity was typically 5% off (HSE06's 2%), at worst 31% high or 66% low, and the top frequency 3%. Across 120 crystals, r²SCAN's static permittivity was typically 4% off below 20, and 21% above. Our DFT code gives the electrons' response and force constants. A repeat uses VASP. Our own scripts take slopes where VASP gives only forces or Berry phases, impose symmetry and sum rules, find the modes, and apply Gonze and Lee's formulas.", "caveats": ["In our tests on other crystals, without a U, PBEsol's electronic permittivity was typically 10% above measurement, and more at narrow gaps."]}, "notes": ["Our DFT code calculated the response to a field and the vibrations at Γ by perturbation theory in PBEsol+U, for the relaxed crystal, in its magnetic order and averaged over that order's domains."], "structure": {"cell": {"a": 5.602, "b": 7.634, "c": 5.317}, "sites": [["Gd", "4c", 0.0651, 0.25, 0.4831], ["Fe", "4a", 0, 0, 0], ["O", "4c", 0.467, 0.25, 0.6024], ["O", "8d", 0.1985, 0.5531, 0.6964]], "relaxed_in": "r²SCAN+D3", "starting_structure": "a measured one from the Crystallography Open Database"}, "values": {"electronic_permittivity": 6.77, "static_permittivity": 29.6, "refractive_index": 2.601, "birefringence": 0.068, "lowest_optical_vibration_at_Γ_in_cm⁻¹": 78, "highest_vibration_at_Γ_without_the_longitudinal_shift_in_cm⁻¹": 621, "highest_vibration_at_Γ_with_the_longitudinal_shift_in_cm⁻¹": 621}, "notes_on_the_results": {"notes": ["Perturbation theory here doesn't take r²SCAN+D3 with spin, so the crystal was relaxed again in PBEsol+U, with a U of 3.5 eV on Fe. Its cell is then 0.1% larger, and its gap on the k-mesh is 2.03 eV. In our tests on other crystals, without a U, PBEsol's electronic permittivity was typically 10% above measurement, and more at narrow gaps.", "Electronic permittivity ε∞, with the ions held: 6.97 along a, 6.61 along b and 6.72 along c, with a mean of 6.77. Well below the gap and above the vibrations, the mean gives a refractive index of 2.601, and the birefringence is 0.068.", "Born charges in e, as means over directions: Gd +4.04, Fe +4.12, O1 −2.74 (principal values −3.31, −2.91 and −1.99), O2 −2.71 (principal values −3.45, −2.44 and −2.23).", "Static permittivity, with the ions free and the cell held: 28.3 along a, 29.9 along b and 30.7 along c, with a mean of 29.6. Of the 22.9 that the ions add to the mean, 3.35 comes from the vibration at 239 cm⁻¹ (kinetic energy 63% Fe and 35% O), 2.93 from that at 296 cm⁻¹ (61% Fe and 36% O) and 2.86 from that at 230 cm⁻¹ (54% O and 44% Fe). The lowest vibration that adds 0.1 or more is at 153 cm⁻¹ (35% Fe, 33% Gd and 32% O), and adds 2.34. The polar vibrations' mean frequency, weighted by what each adds and taken over inverse squares, is 221 cm⁻¹.", "Optical vibrations at Γ, without the longitudinal shift, run from 78 to 621 cm⁻¹, and number 57. The lowest one's kinetic energy is 82% Gd and 10% O, and the highest one's 100% O. With the field that a long polar wave brings, the polar vibrations reach 605 cm⁻¹ at most, so the highest frequency is still the 621 of one that isn't polar."]}, "run_times": {"this_calculation": ["Our DFT code, PBEsol+U single point (20 atoms, 36 k-points, spin-polarised): 23 s on 4 vCPUs (AMD EPYC).", "Our DFT code, PBEsol+U single point (20 atoms, 180 k-points, spin-polarised): 64 s on 16 vCPUs (Intel Xeon).", "Our DFT code, PBEsol+U relaxation (20 atoms, 36 k-points, spin-polarised, 6 steps): 36 s on 16 vCPUs (AMD EPYC).", "Our DFT code, PBEsol+U single point with band energies, 2 runs (20 atoms, 180 k-points, spin-polarised): 62 s (bands at 102 k-points) and 81 s (bands at 5 k-points) on 16 vCPUs.", "Our DFT code, PBEsol+U DFPT Γ-point phonons, permittivity and Born charges with their ground state (20 atoms, 72 k-points, 288-point k-mesh for the field's response in a reduced basis, spin-polarised): 38 min on 16 vCPUs (AMD EPYC).", "Together these used 11 vCPU-hours."]}}